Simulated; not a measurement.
{"formula": "LaAgOSe", "space_group": "P4/nmm", "property": "lattice thermal conductivity", "of": {"temperature_K": 300}, "method": {"name": "the phonons' Boltzmann equation with three-phonon, four-phonon and isotope scattering, and wave-like tunnelling between branches, on forces from r²SCAN", "program": "The DFT code, phono3py 4.13 and FourPhonon 1.3, with our own scripts for the force constants", "known_error": "In our test of r²SCAN near 300 K on 7 crystals with such strongly damped phonons, it was typically a factor of 1.4 from the measured value, and mostly too low."}, "notes": ["The crystal is taken as perfectly ordered, and any mixing of its elements on one kind of site, as in a solid solution, would usually lower the conductivity, and greatly if their masses differ widely.", "The conductivity is a mean over directions, for the perfect lattice as it is at 0 K, whether or not that survives to this temperature.", "The force constants were fitted to the forces in 90 randomly displaced supercells, with Born charges found by perturbation theory with r²SCAN.", "The strongest bonds set the cubic forces' share, which says little of a loosely held atom.", "The carriers' medians are weighted by the heat that each mode carries, and that of the free path needn't be the product of the other two. These medians follow whichever modes still carry the heat, so more scattering can raise them.", "The carriers' speed along a direction is only its part that way, and the figures that name no direction are of the mean.", "Branches are counted from the lowest at each wavevector.", "The phonons' mesh has 1,183 wavevectors, and a listed mode's share of the heat is that of all its equivalent wavevectors together. The modes nearest Γ also stand for the longer waves that the mesh misses, so their shares, and those of the lowest frequencies, depend on the mesh.", "Tunnelling between branches is in the conductivity, and is left out of the shares of the heat and of the medians.", "Wavevectors q are in the reciprocal axes of the conventional cell.", "The remaining notes are on the crystal's structure and ground state.", "r²SCAN puts Cu's and Ag's filled d levels too high, so such a compound's gap is typically 0.6 to 1.1 eV too narrow, and can close."], "caution": "Some of these results are doubtful; see the notes after them.", "structure": {"origin_choice": 2, "cell": {"a": 4.129, "c": 9.42}, "sites": [["Ag", "2a", 0.75, 0.25, 0], ["La", "2c", 0.25, 0.25, 0.3718], ["O", "2b", 0.75, 0.25, 0.5], ["Se", "2c", 0.25, 0.25, 0.8036]], "relaxed_in": "r²SCAN", "starting_structure": "a calculated one from the Open Quantum Materials Database"}, "values": {"conductivity_W_per_m_K": 1.8, "conductivity_by_axis_W_per_m_K": {"a": 2.4, "b": 2.4, "c": 0.59}, "isotopically_pure_conductivity_W_per_m_K": 1.8, "conductivity_in_100_nm_grains_W_per_m_K": 1.6, "conductivity_by_axis_within_one_100_nm_grain_W_per_m_K": {"a": 2.2, "b": 2.2, "c": 0.45}, "frequency_below_which_heat_is_carried_in_100_nm_grains_cm-1": {"50%": 132, "90%": 378}, "percent_of_heat_by_the_lowest_three_branches_in_100_nm_grains": 21, "lattice_thermal_diffusivity_mm2_per_s": 0.93, "isochoric_heat_capacity_MJ_per_m3_K": 1.91, "heat_carriers": {"median_free_path_nm": 3.2, "median_speed_km_per_s": 2.2, "median_lifetime_ps": 1.1, "percent_of_heat_capacity_that_carries_half_the_heat": 8.6}, "heat_carriers_along_the_best_direction": {"median_speed_km_per_s": 1.8, "median_lifetime_ps": 1.1, "percent_of_heat_capacity_that_carries_half_the_heat": 4.3}, "heat_carriers_along_the_worst_direction": {"median_speed_km_per_s": 2.2, "median_lifetime_ps": 8.7, "percent_of_heat_capacity_that_carries_half_the_heat": 0.09}, "frequency_below_which_heat_is_carried_cm-1": {"50%": 118, "90%": 375}, "percent_of_heat_by_frequency_cm-1": {"0 to 50": 25, "50 to 100": 19, "100 to 150": 10, "150 to 200": 3, "200 to 250": 0, "250 to 300": 5, "300 to 350": 21, "350 to 400": 10, "400 to 450": 3, "over 450": 4}, "percent_of_heat_by_branch": {"1": 9, "2": 9, "3": 8, "4": 3, "5": 4, "6": 2, "7 to 24": 65}, "modes_that_carry_the_most_heat": [{"branch": 3, "at": "q = (0, 0, 1/7)", "equivalent_wavevectors": 2, "frequency_cm-1": 17, "speed_km_per_s": 3.4, "lifetime_ps": 51, "percent_of_heat": 2.3}, {"branch": 3, "at": "q = (1/13, 0, 0)", "equivalent_wavevectors": 4, "frequency_cm-1": 27, "speed_km_per_s": 3.7, "lifetime_ps": 14, "percent_of_heat": 2.0}, {"branch": 1, "at": "q = (1/13, 0, 1/7)", "equivalent_wavevectors": 8, "frequency_cm-1": 16, "speed_km_per_s": 1.9, "lifetime_ps": 29, "percent_of_heat": 1.7}, {"branch": 21, "at": "q = (1/13, 0, 1/7)", "equivalent_wavevectors": 8, "frequency_cm-1": 347, "speed_km_per_s": 12, "lifetime_ps": 1.1, "percent_of_heat": 1.6}, {"branch": 2, "at": "q = (1/13, 0, 0)", "equivalent_wavevectors": 4, "frequency_cm-1": 15, "speed_km_per_s": 2.4, "lifetime_ps": 17, "percent_of_heat": 1.0}, {"branch": 3, "at": "q = (1/13, 0, 1/7)", "equivalent_wavevectors": 8, "frequency_cm-1": 31, "speed_km_per_s": 3.2, "lifetime_ps": 5.2, "percent_of_heat": 0.9}, {"branch": 21, "at": "q = (1/13, 1/13, 3/7)", "equivalent_wavevectors": 8, "frequency_cm-1": 336, "speed_km_per_s": 8.9, "lifetime_ps": 1.1, "percent_of_heat": 0.9}, {"branch": 1, "at": "q = (1/13, 0, 0)", "equivalent_wavevectors": 4, "frequency_cm-1": 13, "speed_km_per_s": 2.2, "lifetime_ps": 17, "percent_of_heat": 0.9}], "heat_capacity_weighted_anharmonic_linewidth_percent_of_frequency": 7.0, "cubic_forces_at_classical_thermal_displacements_percent_of_harmonic": 18, "four_phonon_percent_of_heat_carrying_phonons_scattering": 14, "tunnelling_percent_of_conductivity": 8}, "ground_state": {"method": "r²SCAN", "program": "dft", "energy_above_hull_meV_per_atom": 0, "magnetic_order": "none"}, "notes_on_the_results": {"notes": ["The conductivity would be 19% higher without four-phonon scattering, and 2% lower in the relaxation-time approximation.", "Our own correction for the longest sound waves, which phono3py's mesh samples poorly, gives 4% of the conductivity.", "The grains' walls are taken to scatter every phonon. The conductivity in grains includes 0.15 W/(m K) of tunnelling, which was calculated again with the walls' scattering added to the modes' widths. The values by axis within one grain include tunnelling.", "Tunnelling isn't calculated again for the mean values without four-phonon scattering and with one isotope of each element, but is held at 0.15 W/(m K).", "By the fitted force constants, the lowest optical mode at Γ is 41 cm⁻¹, moving the atoms mostly perpendicular to c, with 64% of its kinetic energy on Ag and 31% on La; and the lowest mode of the waves that double the cell, at Z, is 30 cm⁻¹, moving the atoms mostly perpendicular to c, with 91% of its kinetic energy on Ag. Under 40 cm⁻¹ the fit can be off by tens of cm⁻¹, and can hide a weak instability. A mode can be low because its atoms are heavy, so these shares needn't show which atom is held most loosely.", "At 300 K its phonons are strongly damped. Heat then also shifts their frequencies, which is left out, and can change the value by a third or more.", "A separate calculation of its harmonic spectrum, by frozen waves, found no imaginary mode at its own wavevectors.", "The remaining notes are on the crystal's structure and ground state.", "The crystal's relaxation began in space group Pcca with 16 atoms in the primitive cell, and ended within 0.03 Å of the higher symmetry of space group P4/nmm."]}, "run_times": {"this_property": ["Drawing of randomly displaced supercells: 2 s on 4 vCPUs (AMD EPYC).", "r²SCAN single point, 84 runs: from 16 s (24 atoms, 12 k-points) to 42 s (40 atoms, 2×2×2 k-mesh) on 4 vCPUs (AMD EPYC), summing to 43 min.", "r²SCAN single point, 10 runs: from 14 s (40 atoms, 12 k-points) to 32 s (40 atoms, 3×3×3 k-mesh) on 16 vCPUs (AMD EPYC), summing to 3.2 min.", "r²SCAN DFPT permittivity and Born charges with their ground state (8 atoms, 100 k-points, further k-points of its own for the field's response): 64 s on 4 vCPUs (AMD EPYC).", "phono3py and FourPhonon, phonon Boltzmann transport with three-phonon scattering and randomly sampled four-phonon processes, after a fit of force constants to given forces (8 atoms, 1,183 three-phonon q-points): 2.7 min on 16 vCPUs (AMD EPYC).", "Together these used 4.5 vCPU-hours."]}}